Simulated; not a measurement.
{"formula": "BaPtAgIn", "space_group": "R3m", "property": "plasma frequency and Fermi velocity", "method": {"name": "r²SCAN", "program": "The DFT code and BoltzTraP2 26.3.1", "known_error": "In our tests on 28 metals, its plasma frequencies missed the measured ones by 13% in the median and were mostly too high, most of all in the magnets Fe and FeSn, at 1.7 and 2.6 times the measured."}, "notes": ["BoltzTraP2 interpolated the bands from 196 irreducible k-points. The sums over the Fermi surface are at 300 K, without spin–orbit coupling. The plasma frequency is Drude's, unscreened. All electrons are taken to have one mean free path λ, which isn't calculated. Correlations that make electrons heavier are left out."], "values": {"plasma_frequency_eV": 4.73, "rms_fermi_velocity_1e5_m_per_s": 6.66, "resistivity_times_mean_free_path_1e-16_ohm_m2": 16.7, "lowest_plasma_frequency_eV": 2.47, "highest_plasma_frequency_eV": 5.52, "resistivity_times_mean_free_path_along_best_axis_1e-16_ohm_m2": 12.9, "resistivity_times_mean_free_path_along_worst_axis_1e-16_ohm_m2": 40.1}, "structure": {"cell": {"a": 4.735, "c": 16.747}, "sites": [["Ba", "3a", 0, 0, 0], ["Pt", "3a", 0, 0, 0.1956], ["Ag", "3a", 0, 0, 0.8029], ["In", "3a", 0, 0, 0.5154]], "relaxed_in": "r²SCAN", "starting_structure": "a calculated one from the Alexandria database"}, "ground_state": {"method": "r²SCAN", "program": "dft", "energy_above_hull_meV_per_atom": 55, "magnetic_order": "none"}, "notes_on_the_results": {"notes": ["The plasma frequency is 5.52 eV in the ab plane and 2.47 along c, with a root mean square of 4.73. On their own k-mesh, these sums have 0.52 states per eV and atom at the Fermi level.", "The resistivity times λ is 12.9 × 10⁻¹⁶ Ω m² in the ab plane and 40.1 along c, with a harmonic mean of 16.7."]}, "run_times": {"this_property": ["r²SCAN single point with band energies, 3 runs (4 atoms, 500 k-points): from 10 s (bands at 80 k-points) to 22 s (bands at 320 k-points) on 4 vCPUs (AMD EPYC), summing to 51 s.", "BoltzTraP2, band interpolation and Boltzmann transport, 2 runs (4 atoms, 2 bands): 8 s (196 irreducible k-points) and 9 s (80 irreducible k-points) on 4 vCPUs (AMD EPYC).", "Together these used 4.5 vCPU-minutes."]}}